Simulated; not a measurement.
{"formula": "SiO2", "space_group": "C2/c", "property": "point defect", "of": {"defect": "O vacancy", "site": ["O", "8f", 0.2121, 0.4331, 0.6867]}, "method": {"name": "HSE06 supercell at one k-point, with the atoms held where r²SCAN left them after a search in PBEsol, and corrected for its size", "program": "VASP 6.6.1, with our DFT code for the band gap and the permittivities, and pydefect 0.10.1 for the correction", "known_error": "Seven anion vacancies' levels were 0.5 eV from measured ones on average."}, "notes": ["Only the nearest neighbours are listed, so longer bonds may be left out.", "The remaining notes are on the crystal's structure and ground state.", "The gap in r²SCAN is typically 20 to 30% too narrow, by our tests."], "caution": "Some of these results are doubtful; see the notes after them.", "structure": {"cell": {"a": 13.786, "b": 4.867, "c": 8.708, "beta": 128.84}, "sites": [["Si", "4e", 0, 0.0317, 0.25], ["Si", "8f", 0.1666, 0.2518, 0.1533], ["O", "8f", 0.0638, 0.2249, 0.1853], ["O", "8f", 0.1059, 0.1607, 0.9315], ["O", "8f", 0.2121, 0.4331, 0.6867]], "relaxed_in": "r²SCAN", "starting_structure": "a measured one from the Crystallography Open Database"}, "values": {"host_band_gap_eV": 7.77, "stable_charges": [2, 0], "further_charges_may_be_stable": true, "transition_levels": [{"charges": "+2/0", "above_valence_band_eV": 2.52, "below_conduction_band_eV": 5.26}]}, "ground_state": {"method": "r²SCAN", "program": "our DFT code", "energy_above_hull_meV_per_atom": 0, "magnetic_order": "none"}, "notes_on_the_results": {"notes": ["Charges from +2 to 0 were calculated, in a supercell of 72 atoms whose images lie 9.7 Å apart. There, at one mean-value k-point, away from Γ, VASP relaxed ten defect structures with PBEsol, and then, with r²SCAN, the best at each charge that the defect held. A relaxation stops, often at its first step in the second functional, once it is predicted to gain under 4 meV more in the first or 8 meV in the second, and that gain is counted. One that runs out of steps may have up to 50 meV left. The size correction (after Kumagai and Oba) uses a static permittivity of 4.2 to 4.6 by axis. Of three sites it is on the one that is lowest at a charge of +2, by 0.14 and 0.36 eV in PBEsol. Its other charges were started only there, and on another site its levels may differ.", "VASP then ran HSE06 on three of the defect's structures and on the perfect cell, with the atoms held. Those are the states that were stable in r²SCAN or might become so, and the hybrid hasn't tested any other charge. The valence-band top is the perfect cell's highest level, moved by r²SCAN's step from its k-point to the true top, and the gap of 7.8 eV is HSE06's by our DFT code.", "As the Fermi level rises through the gap, the defect's charge goes from +2 to 0. (+2/0) lies 2.52 eV above the valence-band top and 5.26 eV below the conduction-band bottom. It takes more than one electron at once (negative U), and there the charge +1 lies 1.10 eV higher. No negative state was found to be stable in the gap.", "Counting from the valence-band top, the study from r²SCAN's energies, in the same gap, has (+2/0) at 2.54 eV.", "At a charge of +2, one Si atom nearby moves 1.3 Å away from the site, and then has 4 O at 1.59 to 1.86 Å, while one other Si atom moves 1.1 Å away from the site. At a charge of 0, its 2 nearest Si (at first 1.62 Å away) move by 0.1 to 0.4 Å inwards.", "No run was made at a negative charge, since the search stops where PBEsol shows no level of the defect's own for more electrons, so such a state isn't ruled out.", "HSE06 often makes so wide a gap too narrow, by a few tenths of an eV or, in the widest, by over 2 eV, so levels may lie further from one edge or both than is given, and one just inside the true gap may be missed.", "Another form of this crystal is 2 meV per atom lower, so this one may be unstable to a distortion that this supercell can't hold."]}, "run_times": {"this_property": ["Our DFT code, r²SCAN single point (18 atoms, 45 k-points): 8 s on 4 vCPUs (AMD EPYC).", "Our DFT code, HSE06 single point with band energies (18 atoms, 30 k-points, bands at 1 k-point): 49 s on 16 vCPUs (AMD EPYC).", "Our DFT code, r²SCAN single point with band energies (18 atoms, 108 k-points, bands at 4 k-points): 11 s on 4 vCPUs (AMD EPYC).", "Our DFT code, r²SCAN DFPT Γ-point phonons, permittivity and Born charges with their ground state (18 atoms, 45 k-points, further k-points of its own for the field's response): 22 s on 16 vCPUs (AMD EPYC).", "pydefect, finite-size charge corrections, 10 runs: 2 to 4 s each on 4 vCPUs, summing to 24 s.", "Its runs, timed or not, include those on the perfect crystal, and the semilocal search for the defect's structures."]}}